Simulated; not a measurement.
{"formula": "Sr3B2S6", "space_group": "C2/c", "property": "spin–orbit splittings at the band edges", "method": {"name": "r²SCAN with spin–orbit coupling", "program": "dft", "known_error": "In our tests on 11 semiconductors with no atom heavier than tellurium, r²SCAN's split-off energies were typically 5% under the measured ones (in Carrier and Wei, arXiv:cond-mat/0403409), while its gaps are usually too narrow, and its spin splittings have had only one test against measurement (Sakano et al., arXiv:1205.3005)."}, "notes": ["The bands, and so the gap, were made self-consistent with spin–orbit coupling, with no atom moved.", "The crystal has an inversion, which with time reversal keeps every level twofold, so no band's spins are split.", "Coordinates of k are in the reciprocal axes of the conventional cell.", "The remaining notes are on the crystal's structure and ground state.", "The gap in r²SCAN is typically 20 to 30% too narrow, by our tests."], "values": {"r²SCAN_gap_without_the_coupling_eV": 2.66, "r²SCAN_gap_with_the_coupling_eV": 2.65, "valence_top_at": "near k = (0.38, 0, 0.35)", "conduction_bottom_at": "near k = (0.61, 0, 0.19)", "valence_spin_splitting_meV": 0, "valence_spin_splitting_coefficient_α_eV_Å": 0, "conduction_spin_splitting_meV": 0, "conduction_spin_splitting_coefficient_α_eV_Å": 0}, "structure": {"cell": {"a": 10.241, "b": 6.646, "c": 15.514, "beta": 102.26}, "sites": [["Sr", "4e", 0, 0.0197, 0.25], ["Sr", "8f", 0.1631, 0.4863, 0.5868], ["B", "8f", 0.1383, 0.3966, 0.8648], ["S", "8f", 0.0743, 0.2027, 0.9295], ["S", "8f", 0.1108, 0.3417, 0.3923], ["S", "8f", 0.2216, 0.3068, 0.78]], "relaxed_in": "r²SCAN", "starting_structure": "a measured one from the Crystallography Open Database"}, "ground_state": {"method": "r²SCAN", "program": "dft", "energy_above_hull_meV_per_atom": 0, "magnetic_order": "none"}, "notes_on_the_results": {"notes": ["Without the coupling, neither edge is a threefold level that lies clear of the other bands, so no split-off energy is given."]}, "run_times": {"this_property": ["r²SCAN+SOC single point with band energies (22 atoms, 24 k-points, with a search for the band edges): 26 min on 16 vCPUs (Intel Xeon)."]}}